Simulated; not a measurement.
{"formula": "Sr2Cu2S3", "space_group": "C2/m", "property": "electric field gradients and quadrupole couplings", "method": {"name": "r²SCAN", "program": "dft", "known_error": "In our tests on 74 crystals, 83 quadrupole couplings of various elements lay typically 10% from the measured ones, and within 25% four times in five, though small ones can be far off."}, "notes": ["The gradients are for atoms at rest. Vzz is the tensor's principal value of largest size. A coupling is the size of eQVzz/h, for the isotope's tabulated quadrupole moment Q (Stone, IAEA, INDC(NDS)-0833, 2021). A site's number counts its element's sites in the structure's order.", "The remaining notes are on the crystal's structure and ground state.", "r²SCAN puts Cu's and Ag's filled d levels too high, so such a compound's gap is typically 0.6 to 1.1 eV too narrow, and can close."], "values": {"sites": {"Sr": {"Vzz_1e21_V_per_m2": -2.59, "asymmetry": 0.26, "isotope": "87Sr", "quadrupole_coupling_size_MHz": 19.1, "highest_NQR_line_MHz": 3.17}, "Cu": {"Vzz_1e21_V_per_m2": 10.3, "asymmetry": 0.2, "Vzz_axis": "at 79° to its shortest bond (to S)", "isotope": "63Cu", "quadrupole_coupling_size_MHz": 54.8, "highest_NQR_line_MHz": 27.6}, "S1": {"Vzz_1e21_V_per_m2": 7.51, "asymmetry": 0.66, "isotope": "33S", "quadrupole_coupling_size_MHz": 12.6, "highest_NQR_line_MHz": 6.73}, "S2": {"Vzz_1e21_V_per_m2": 5.87, "asymmetry": 0.54, "isotope": "33S", "quadrupole_coupling_size_MHz": 9.84, "highest_NQR_line_MHz": 5.15}}}, "structure": {"cell": {"a": 13.394, "b": 4.05, "c": 6.019, "beta": 105.86}, "sites": [["Sr", "4i", 0.3439, 0, 0.7997], ["Cu", "4i", 0.0948, 0, 0.7292], ["S", "2a", 0, 0, 0], ["S", "4i", 0.3328, 0, 0.3038]], "relaxed_in": "r²SCAN", "starting_structure": "a calculated one from the Alexandria database"}, "ground_state": {"method": "r²SCAN", "program": "dft", "energy_above_hull_meV_per_atom": 64, "magnetic_order": "none"}, "notes_on_the_results": {"notes": ["By Löwdin's projections, Cu's d orbitals hold 9.80 electrons, and dxy + dx²−y² − (dxz + dyz)/2 − dz² is −0.02, with z along the axis of Vzz. These counts move charge from anions to cations, so they compare only between sites with like neighbours, and to about 0.03 electron. A positive imbalance makes Vzz more positive, but uneven p orbitals, which aren't counted, often outweigh it."]}, "run_times": {"this_property": ["r²SCAN single point with electric field gradients (7 atoms, 240 k-points): 10 s on 4 vCPUs (AMD EPYC).", "r²SCAN single point (7 atoms, 240 k-points): 14 s on 4 vCPUs (AMD EPYC).", "Together these used 96 vCPU-seconds."]}}